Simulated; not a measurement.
{"formula": "Pd3Ga2", "space_group": "R-3m", "property": "Bader charges", "method": {"name": "r²SCAN, with Bader's analysis of the density", "program": "our DFT code", "known_error": "In our tests on over 100 crystals, our DFT code's and VASP's mean charges of an element differed by 0.01 e in the median, and by about 0.3 e at most, in perchlorates, where our DFT code's match a calculation with all the electrons."}, "notes": ["A Bader charge is not an oxidation state: in a salt it's usually smaller, and in an alloy it also counts how the atoms share the space.", "Our own script averages the atoms' charges, and gives any maximum of the density on a bond between two like atoms of a non-metal or metalloid to those atoms.", "Electrons between the atoms, as in an electride, count as an atom's unless the density has a maximum there."], "values": {"mean_charges_e": {"Pd": -0.4, "Ga": 0.6}, "mean_basin_volumes_Å3": {"Pd": 16.5, "Ga": 11.9}}, "structure": {"cell": {"a": 4.218, "c": 14.278}, "sites": [["Pd", "3a", 0, 0, 0], ["Pd", "6c", 0, 0, 0.2166], ["Ga", "6c", 0, 0, 0.4026]], "relaxed_in": "r²SCAN", "starting_structure": "a calculated one from the Alexandria database"}, "ground_state": {"method": "r²SCAN", "program": "our DFT code", "energy_above_hull_meV_per_atom": 37, "magnetic_order": "none"}, "notes_on_the_results": {"notes": ["The remaining notes are on the crystal's structure and ground state.", "The crystal's relaxation began in space group C2/m with 5 atoms in the primitive cell, and ended within 0.03 Å of the higher symmetry of space group R-3m."]}, "run_times": {"this_property": ["Our DFT code, r²SCAN single point with Bader charges (5 atoms, 1,152 k-points): 43 s on 4 vCPUs (Intel Xeon)."]}}